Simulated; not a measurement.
{"formula": "ZrNi6Zn6", "space_group": "Immm", "property": "orbital make-up of the electronic states", "method": {"name": "r²SCAN, with Löwdin's projections of the states", "program": "our DFT code", "known_error": "In our tests on 61 crystals, our DFT code and VASP agreed within 0.05 eV on a centre and 1 point on a share nine times in ten, but another choice of orbitals often changes a share by 10 to 60% of itself, and typically moves a centre by 0.1 eV, or by 0.3 for an early metal's d and 0.7 for a metal's p."}, "notes": ["Our DFT code projects the states on free atoms' orbitals, made orthogonal by Löwdin's method, and our own script averages over energy, so counts and shares are approximate.", "A shell's centre is the mean energy of the middle 80% of its filled states, over all its element's atoms, and its marks are the means around their 10% and 90% points. Its count includes its share of the bonds, so a formally empty shell has one too.", "In our tests against measurement (in arXiv:1505.05245 and arXiv:2007.11150), r²SCAN put the d states of Zn and Cd 1.6 to 3.2 eV too high.", "Energies are from the Fermi level, and states are counted down to −12 eV, or −17 for Zr 4d and Zn 3d. A shell may have gaps between its marks, so its centre is a mean and needn't be a level. Weight in a distant band can pull a mark far out, and the centre too.", "Densities of states are of both spins, and are converged to about 5%, except beside narrow peaks and in dips. Those at the Fermi level are averaged over about 0.1 eV, so beside a steep edge they take in its tail.", "The rest of the states lies in shells that aren't named, such as most elements' outer s, or in no orbital, as between the atoms. Most metals' empty p shells aren't projected on, so their neighbours' counts and shares take in part of that weight."], "values": {"filled_shells": {"Zr 4d": {"electrons_per_atom": 3.4, "centre_eV": -2.51, "lower_mark_eV": -6.0, "upper_mark_eV": -0.4}, "Ni 3d": {"electrons_per_atom": 9.0, "centre_eV": -1.87, "lower_mark_eV": -3.5, "upper_mark_eV": -0.7}, "Zn 3d": {"electrons_per_atom": 10.0, "centre_eV": -7.41, "lower_mark_eV": -7.9, "upper_mark_eV": -6.9}}, "states_at_the_fermi_level_per_eV_per_atom": 0.48, "mean_states_per_eV_per_atom_in_ranges_from_the_fermi_level": {"−1.5 to 0 eV": 1.26, "−0.3 to 0 eV": 0.49, "0 to 0.3 eV": 0.54, "0 to 1.5 eV": 0.51}, "shares_at_the_fermi_level_percent": {"Ni 3d": 47, "Zr 4d": 15, "Zn 3d": 1, "the rest": 37}, "states_at_the_fermi_level_per_eV_per_atom_of_its_element": {"Zr 4d": 0.93, "Ni 3d": 0.5, "Zn 3d": 0.013}}, "structure": {"cell": {"a": 4.838, "b": 8.149, "c": 8.405}, "sites": [["Zr", "2a", 0, 0, 0], ["Ni", "4h", 0, 0.2753, 0.5], ["Ni", "8k", 0.25, 0.25, 0.25], ["Zn", "4g", 0, 0.3402, 0], ["Zn", "4i", 0, 0, 0.349], ["Zn", "4j", 0.5, 0, 0.1988]], "relaxed_in": "r²SCAN", "starting_structure": "a calculated one from the Alexandria database"}, "ground_state": {"method": "r²SCAN", "program": "our DFT code", "energy_above_hull_meV_per_atom": 52, "magnetic_order": "none"}, "notes_on_the_results": {"notes": ["Within 1.5 eV of the Fermi level the density of states, per eV and atom and averaged over about 0.1 eV, is highest (2.41) at −0.85 eV. It stays above half of that from −2.73 to −0.63 eV, which reaches beyond those 1.5 eV. Within 1.5 eV of the Fermi level it is lowest (0.33) at +1.25 eV."]}, "run_times": {"this_property": ["Our DFT code, r²SCAN single point with density of states (13 atoms, 9×9×9 k-mesh, 16×16×16 k-mesh for the density of states): 56 s on 16 vCPUs (AMD EPYC)."]}}